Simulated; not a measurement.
{"formula": "YUS4", "space_group": "C2/m", "property": "Bader charges", "method": {"name": "r²SCAN+rVV10, with Bader's analysis of the density", "program": "our DFT code", "known_error": "In our tests on over 100 crystals, our DFT code's and VASP's mean charges of an element differed by 0.01 e in the median, and by about 0.3 e at most, in perchlorates, where our DFT code's match a calculation with all the electrons."}, "notes": ["Sites are numbered by element in the order of the structure's list, and are given only where an element's atoms differ by 0.05 e or more.", "A Bader charge is not an oxidation state: in a salt it's usually smaller, and in an alloy it also counts how the atoms share the space.", "Our own script averages the atoms' charges, and gives any maximum of the density on a bond between two like atoms of a non-metal or metalloid to those atoms.", "The values leave out spin–orbit coupling.", "The remaining notes are on the crystal's structure and ground state.", "A partly filled 5f shell has several states in r²SCAN, and a calculation can end in one that is up to 0.1 eV per atom above the lowest, with another gap and another ranking of the magnetic orders.", "The ground state's moments on uranium are the spins alone, without the orbital moments that spin–orbit coupling brings. The real moments on uranium, and their order, may be quite different, or they may vanish.", "r²SCAN puts the filled 5f levels of uranium too high and the empty ones too low, so the real gap may be much wider than r²SCAN's.", "With spin–orbit coupling a gap in r²SCAN+rVV10 is usually too narrow, so it needn't be nearer the real one than the gap without.", "r²SCAN+rVV10 can choose the wrong magnetic order, or give one to a crystal that really has none."], "structure": {"cell": {"a": 11.694, "b": 4.034, "c": 6.851, "beta": 101.82}, "sites": [["Y", "2a", 0, 0, 0], ["U", "2d", 0, 0.5, 0.5], ["S", "4i", 0.1197, 0, 0.3893], ["S", "4i", 0.3803, 0, 0.1392]], "relaxed_in": "r²SCAN+rVV10", "starting_structure": "a calculated one from the Alexandria database"}, "values": {"mean_charges_e": {"Y": 2.04, "U": 2.19, "S": -1.06}, "charges_of_unlike_sites_e": {"S1": -1.01, "S2": -1.1}, "mean_basin_volumes_Å3": {"Y": 14.6, "U": 18.4, "S": 31.2}}, "ground_state": {"method": "r²SCAN+rVV10", "program": "our DFT code", "energy_above_hull_meV_per_atom": 75, "magnetic_order": "antiferromagnetic"}, "run_times": {"this_property": ["Our DFT code, r²SCAN+rVV10 single point with Bader charges (12 atoms, 144 k-points, spin-polarised): 98 s on 16 vCPUs (Intel Xeon)."]}}